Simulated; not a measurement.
{"formula": "Gd2Ge2O7", "space_group": "P-1", "property": "Mössbauer parameters", "of": {"nucleus": "155Gd"}, "method": {"name": "r²SCAN", "program": "dft", "known_error": "In our tests its isomer shifts missed 17 measured ones by 0.02 mm/s on average, of a range of 0.7."}, "notes": ["The parameters are for atoms at rest. Velocities are for the γ ray of 86.5 keV. The coupling is eQVzz, for the ground level's tabulated quadrupole moment Q of +1270 mb (Stone, IAEA, INDC(NDS)-0833, 2021). A site's number counts its element's sites in the structure's order.", "The isomer shift is against a source in SmPd₃, from the density at the nucleus by a straight line that is fitted to the measured shifts of 17 sites. Thirteen of those sites are in closely related silicides, and none is in an oxide. In our tests on three metals, Vzz was 0.4 to 1.6 times the measured one.", "Spin–orbit coupling is left out, which can move the gradients at and beside Gd. In our tests it moved some heavy elements' by next to nothing, and Bi's in Bi₂Se₃ by over half.", "The gradients are those of the magnetic state, whose order, uneven filling of the orbitals or slight distortion can give a site a gradient or an asymmetry that the structure's symmetry forbids.", "Where the asymmetry is near 1, the signs and Vzz's axis say little.", "The remaining notes are on the crystal's structure and ground state.", "The gap in r²SCAN is typically 20 to 30% too narrow, by our tests.", "r²SCAN can choose the wrong magnetic order, or give one to a crystal that really has none."], "caution": "The crystal's structure or ground state is in some doubt; see the notes after the results.", "structure": {"cell": {"a": 6.842, "b": 6.842, "c": 12.448, "alpha": 96.01, "beta": 90.9, "gamma": 91.59}, "sites": [["Gd", "2i", 0.0438, 0.3341, 0.1146], ["Gd", "2i", 0.1157, 0.1093, 0.3614], ["Gd", "2i", 0.3141, 0.8349, 0.1131], ["Gd", "2i", 0.3872, 0.1801, 0.633], ["Ge", "2i", 0.1298, 0.6353, 0.3791], ["Ge", "2i", 0.1638, 0.1403, 0.8844], ["Ge", "2i", 0.3804, 0.7042, 0.5962], ["Ge", "2i", 0.4904, 0.6559, 0.827], ["O", "2i", 0.0001, 0.6664, 0.0808], ["O", "2i", 0.0057, 0.0242, 0.1865], ["O", "2i", 0.0534, 0.2094, 0.5687], ["O", "2i", 0.0563, 0.4176, 0.3045], ["O", "2i", 0.2202, 0.8898, 0.63], ["O", "2i", 0.2353, 0.0902, 0.0129], ["O", "2i", 0.277, 0.8011, 0.3131], ["O", "2i", 0.2961, 0.71, 0.9114], ["O", "2i", 0.2875, 0.5556, 0.4808], ["O", "2i", 0.3411, 0.4976, 0.1231], ["O", "2i", 0.3671, 0.2029, 0.8139], ["O", "2i", 0.4046, 0.5344, 0.6928], ["O", "2i", 0.3832, 0.1445, 0.2208], ["O", "2i", 0.4211, 0.1588, 0.4475]], "relaxed_in": "r²SCAN", "starting_structure": "a calculated one from the Open Quantum Materials Database"}, "values": {"sites": {"Gd1": {"isomer_shift_mm_per_s": 0.54, "quadrupole_coupling_mm_per_s": -4.42, "Vzz_1e21_V_per_m2": -10.1, "asymmetry": 0.46, "Vzz_axis": "at 16° to its shortest bond (to O)"}, "Gd2": {"isomer_shift_mm_per_s": 0.57, "quadrupole_coupling_mm_per_s": -9.23, "Vzz_1e21_V_per_m2": -21.0, "asymmetry": 0.27, "Vzz_axis": "at 20° to its shortest bond (to O)"}, "Gd3": {"isomer_shift_mm_per_s": 0.6, "quadrupole_coupling_mm_per_s": 11.14, "Vzz_1e21_V_per_m2": 25.3, "asymmetry": 0.6, "Vzz_axis": "at 76° to its shortest bond (to O)"}, "Gd4": {"isomer_shift_mm_per_s": 0.54, "quadrupole_coupling_mm_per_s": -9.35, "Vzz_1e21_V_per_m2": -21.2, "asymmetry": 0.93, "Vzz_axis": "at 26° to its shortest bond (to O)"}}, "mean_isomer_shift_mm_per_s": 0.56}, "ground_state": {"method": "r²SCAN", "program": "dft", "energy_above_hull_meV_per_atom": 11, "magnetic_order": "ferrimagnetic", "kind_of_order_is_decided_in_this_method": false}, "notes_on_the_results": {"notes": ["No hyperfine field is given, since in our tests at Eu and Gd its contact part was 3 to 8 times the whole measured field.", "The remaining notes are on the crystal's structure and ground state.", "The crystal lies 11 meV per atom above another structure of this formula, one from OQMD in space group P4_12_12.", "The magnetic order is undecided, since the lowest states are too close to rank with confidence. Its opposed Gd moments are equal, as in an antiferromagnet, and it counts as ferrimagnetic only because no symmetry relates their sites."]}, "run_times": {"this_property": ["r²SCAN single point with electric field gradients (44 atoms, 72 k-points, spin-polarised): 5.7 min on 16 vCPUs (Intel Xeon)."]}}